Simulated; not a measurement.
{"series": "Reduction of Te(VI) with 2 × fluoride, at a net charge of q, to Te(IV), with a proton for each electron", "what_changes": "the net charge q, by protons", "about": "These values are gathered from the members' own records, and the series may have further members that aren't given here. A pair of members is compared in the methods that have both. The methods disagree on it if two put it in opposite orders, each by more than any stated margin, and it's otherwise too close to tell if one is within that margin. Signs are counted likewise. A percentage is null where the mean size is within the margin. Agreement between methods doesn't show that they're right.", "quantities": [{"quantity": "standard potential against the hydrogen electrode, in V, with 12 outer waters", "methods_and_checks": ["Single points in def2-TZVPD and SMD water, with any CCSD(T) in a local approximation (DLPNO) and near its basis limit, on B3LYP-D4's structures and vibrations of the lowest forms that a learned potential proposed, at 25 °C. Any CCSD(T) has ωB97M-V's outer waters. All methods share their arrangements, which scatter by about 6 kJ/mol a solute, so small differences between members may be chance. Against 76 potentials that were measured, or follow from measured constants, ωB97M-V's values with 12 outer waters were 0.20 V off on average (34% of their mean size), with a mean error of +0.12. The other methods' average misses were: PBE0-D3(BJ) 0.19, r²SCAN-D4 0.31, CCSD(T) 0.08 (on 12). Between like-charged cases that differ only in the ion or the ligand, the 104 changes were off by 35% of their measured mean size, and 96% of the 83 of 0.2 V or more had the right sign. Within one oxidation state, the 46 changes were off by 14% of their measured mean size, and 100% of the 35 of 0.2 V or more had the right sign. The check of ωB97M-V, whose marks were 0.3 V, 50% and 85%, was passed."], "members": [{"member": "q = −1", "note": "[TeOF₂(OH)₃]⁻ + 2 H⁺ + 2 e⁻ ⇌ [TeF₂(OH)₃]⁻ + H₂O.", "ωB97M-V": 1.09, "PBE0-D3(BJ)": 1.14, "r²SCAN-D4": 1.01, "CCSD(T)": 1.0}, {"member": "q = −2", "note": "[TeO₂F₂(OH)₂]²⁻ + 2 H⁺ + 2 e⁻ ⇌ [TeO₂F₂]²⁻ + 2 H₂O.", "ωB97M-V": 1.07, "PBE0-D3(BJ)": 1.13, "r²SCAN-D4": 0.97, "CCSD(T)": 1.08}], "agreement": {"margin": 0.05, "all methods": {"on_each_member's_sign": {"agree": 2, "disagree": 0}, "on_each_pair's_order": {"agree": 0, "disagree": 0, "too_close_to_tell": 1}}, "PBE0-D3(BJ) against ωB97M-V": {"on_each_member's_sign": {"agree": 2, "disagree": 0}, "on_each_pair's_order": {"agree": 0, "disagree": 0, "too_close_to_tell": 1}, "mean_difference": 0.055, "mean_absolute_difference_as_percent_of_the_mean_size": 5.1, "mean_absolute_difference_in_changes_between_members_as_percent_of_their_mean_size": null}, "r²SCAN-D4 against ωB97M-V": {"on_each_member's_sign": {"agree": 2, "disagree": 0}, "on_each_pair's_order": {"agree": 0, "disagree": 0, "too_close_to_tell": 1}, "mean_difference": -0.09, "mean_absolute_difference_as_percent_of_the_mean_size": 8.3, "mean_absolute_difference_in_changes_between_members_as_percent_of_their_mean_size": null}, "CCSD(T) against ωB97M-V": {"on_each_member's_sign": {"agree": 2, "disagree": 0}, "on_each_pair's_order": {"agree": 0, "disagree": 0, "too_close_to_tell": 1}, "mean_difference": -0.04, "mean_absolute_difference_as_percent_of_the_mean_size": 4.6, "mean_absolute_difference_in_changes_between_members_as_percent_of_their_mean_size": null}}}, {"quantity": "standard potential against the hydrogen electrode, in V, with no outer waters", "methods_and_checks": ["Single points in def2-TZVPD and SMD water, with any CCSD(T) in a local approximation (DLPNO) and near its basis limit, on B3LYP-D4's structures and vibrations of the lowest forms that a learned potential proposed, at 25 °C. Each species' form was chosen by ωB97M-V, allowing for outer waters, and so needn't be its lowest without them, or in another method. Against 76 potentials that were measured, or follow from measured constants, ωB97M-V's values with no outer waters were 0.47 V off on average (83% of their mean size), with a mean error of +0.43. The other methods' average misses were: PBE0-D3(BJ) 0.36, r²SCAN-D4 0.27, LC-ωPBE-D3(BJ) 0.44, CCSD(T) 0.29 (on 12). Between like-charged cases that differ only in the ion or the ligand, the 104 changes were off by 29% of their measured mean size, and 99% of the 83 of 0.2 V or more had the right sign. Within one oxidation state, the 46 changes were off by 18% of their measured mean size, and 100% of the 35 of 0.2 V or more had the right sign. The check of ωB97M-V, whose marks were 0.3 V, 50% and 85%, was missed."], "members": [{"member": "q = −1", "note": "[TeOF₂(OH)₃]⁻ + 2 H⁺ + 2 e⁻ ⇌ [TeF₂(OH)₃]⁻ + H₂O.", "ωB97M-V": 1.06, "PBE0-D3(BJ)": 1.07, "r²SCAN-D4": 0.93, "LC-ωPBE-D3(BJ)": 1.01, "CCSD(T)": 0.98}, {"member": "q = −2", "note": "[TeO₂F₂(OH)₂]²⁻ + 2 H⁺ + 2 e⁻ ⇌ [TeO₂F₂]²⁻ + 2 H₂O.", "ωB97M-V": 1.07, "PBE0-D3(BJ)": 1.08, "r²SCAN-D4": 0.92, "LC-ωPBE-D3(BJ)": 1.05, "CCSD(T)": 1.08}], "agreement": {"margin": 0.05, "all methods": {"on_each_member's_sign": {"agree": 2, "disagree": 0}, "on_each_pair's_order": {"agree": 0, "disagree": 0, "too_close_to_tell": 1}}, "PBE0-D3(BJ) against ωB97M-V": {"on_each_member's_sign": {"agree": 2, "disagree": 0}, "on_each_pair's_order": {"agree": 0, "disagree": 0, "too_close_to_tell": 1}, "mean_difference": 0.01, "mean_absolute_difference_as_percent_of_the_mean_size": 0.9, "mean_absolute_difference_in_changes_between_members_as_percent_of_their_mean_size": null}, "r²SCAN-D4 against ωB97M-V": {"on_each_member's_sign": {"agree": 2, "disagree": 0}, "on_each_pair's_order": {"agree": 0, "disagree": 0, "too_close_to_tell": 1}, "mean_difference": -0.14, "mean_absolute_difference_as_percent_of_the_mean_size": 13.1, "mean_absolute_difference_in_changes_between_members_as_percent_of_their_mean_size": null}, "LC-ωPBE-D3(BJ) against ωB97M-V": {"on_each_member's_sign": {"agree": 2, "disagree": 0}, "on_each_pair's_order": {"agree": 0, "disagree": 0, "too_close_to_tell": 1}, "mean_difference": -0.035, "mean_absolute_difference_as_percent_of_the_mean_size": 3.3, "mean_absolute_difference_in_changes_between_members_as_percent_of_their_mean_size": null}, "CCSD(T) against ωB97M-V": {"on_each_member's_sign": {"agree": 2, "disagree": 0}, "on_each_pair's_order": {"agree": 0, "disagree": 0, "too_close_to_tell": 1}, "mean_difference": -0.035, "mean_absolute_difference_as_percent_of_the_mean_size": 4.2, "mean_absolute_difference_in_changes_between_members_as_percent_of_their_mean_size": null}}}]}